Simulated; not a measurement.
{"formula": "PdAg6Au5", "space_group": "C2/m", "property": "Bader charges", "method": {"name": "r²SCAN, with Bader's analysis of the density", "program": "our DFT code", "known_error": "In our tests on over 100 crystals, our DFT code's and VASP's mean charges of an element differed by 0.01 e in the median, and by about 0.3 e at most, in perchlorates, where our DFT code's match a calculation with all the electrons."}, "notes": ["A Bader charge is not an oxidation state: in a salt it's usually smaller, and in an alloy it also counts how the atoms share the space.", "Our own script averages the atoms' charges, and gives any maximum of the density on a bond between two like atoms of a non-metal or metalloid to those atoms.", "Electrons between the atoms, as in an electride, count as an atom's unless the density has a maximum there.", "The values leave out spin–orbit coupling."], "caution": "The crystal's structure or ground state is in some doubt; see the notes after the results.", "values": {"mean_charges_e": {"Pd": -0.06, "Ag": 0.16, "Au": -0.18}, "mean_basin_volumes_Å3": {"Pd": 16.4, "Ag": 16.1, "Au": 18.6}}, "structure": {"cell": {"a": 9.651, "b": 8.729, "c": 4.967, "beta": 100.8}, "sites": [["Pd", "2a", 0, 0, 0], ["Ag", "4i", 0.2489, 0, 0.7523], ["Ag", "8j", 0.2487, 0.1657, 0.2493], ["Au", "2d", 0, 0.5, 0.5], ["Au", "4g", 0, 0.3306, 0], ["Au", "4h", 0, 0.1644, 0.5]], "relaxed_in": "r²SCAN", "starting_structure": "a calculated one from the Alexandria database"}, "ground_state": {"method": "r²SCAN", "program": "our DFT code", "energy_above_hull_meV_per_atom": 17, "magnetic_order": "none"}, "notes_on_the_results": {"notes": ["The remaining notes are on the crystal's structure and ground state.", "The crystal lies 17 meV per atom above another structure of this formula, one from Alexandria in space group Immm."]}, "run_times": {"this_property": ["Our DFT code, r²SCAN single point with Bader charges (12 atoms, 500 k-points): 42 s on 16 vCPUs (Intel Xeon)."]}}